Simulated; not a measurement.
{"formula": "In4As3P", "space_group": "P-43m", "property": "orbital make-up of the electronic states", "method": {"name": "r²SCAN+rVV10, with Löwdin's projections of the states", "program": "our DFT code", "known_error": "In our tests on 61 crystals, our DFT code and VASP agreed within 0.05 eV on a centre and 1 point on a share nine times in ten, but another choice of orbitals often changes a share by 10 to 60% of itself, and typically moves a centre by 0.1 eV, or by 0.3 for an early metal's d and 0.7 for a metal's p."}, "notes": ["Our DFT code projects the states on free atoms' orbitals, made orthogonal by Löwdin's method, and our own script averages over energy, so counts and shares are approximate.", "A shell's centre is the mean energy of the middle 80% of its filled states, over all its element's atoms, and its marks are the means around their 10% and 90% points. Its count includes its share of the bonds, so a formally empty shell has one too.", "Energies are from the valence-band top, and states are counted down to −17 eV. A shell may have gaps between its marks, so its centre is a mean and needn't be a level. Weight in a distant band can pull a mark far out, and the centre too.", "The shares of the highest filled and the lowest empty state are means over any states that are degenerate with them. Those within 0.3 eV can differ, since a flatter band nearby can outweigh that state.", "The rest of the states lies in shells that aren't named, such as most elements' outer s, or in no orbital, as between the atoms.", "These states are calculated without spin–orbit coupling, which would split In 5p."], "caution": "Some of these results are doubtful; see the notes after them.", "structure": {"cell": {"a": 6.032}, "sites": [["In", "4e", 0.246, 0.246, 0.246], ["As", "3c", 0, 0.5, 0.5], ["P", "1a", 0, 0, 0]], "relaxed_in": "r²SCAN+rVV10", "starting_structure": "an ordered model of a disordered alloy, made by putting other elements into a structure from the Materials Project or the Crystallography Open Database and relaxing it with the learned potential PET-OMat"}, "values": {"filled_shells": {"In 5s": {"electrons_per_atom": 1.0, "centre_eV": -5.92, "lower_mark_eV": -11.0, "upper_mark_eV": -3.1}, "In 5p": {"electrons_per_atom": 1.7, "centre_eV": null, "lower_mark_eV": null, "upper_mark_eV": -1.2}, "As 4s": {"electrons_per_atom": 1.5, "centre_eV": -10.6, "lower_mark_eV": -12.4, "upper_mark_eV": -7.1}, "As 4p": {"electrons_per_atom": 3.8, "centre_eV": -2.51, "lower_mark_eV": -5.5, "upper_mark_eV": -0.8}, "P 3p": {"electrons_per_atom": 3.8, "centre_eV": -2.78, "lower_mark_eV": -5.6, "upper_mark_eV": -1.0}}, "shares_within_0.3_eV_of_the_valence_band_top_percent": {"As 4p": 67, "P 3p": 18, "In 5p": 11, "the rest": 2}, "shares_within_0.3_eV_of_the_conduction_band_bottom_percent": {"In 5s": 55, "As 4s": 23, "As 4p": 7, "P 3p": 2, "In 5p": 2, "the rest": 12}, "shares_of_the_highest_filled_state_percent": {"As 4p": 70, "P 3p": 20, "In 5p": 8, "the rest": 3}, "shares_of_the_lowest_empty_state_percent": {"In 5s": 62, "As 4s": 26, "the rest": 12}}, "ground_state": {"method": "r²SCAN+rVV10", "program": "our DFT code", "energy_above_hull_meV_per_atom": 3, "magnetic_order": "none"}, "notes_on_the_results": {"notes": ["Part of In 5p lies far down, among the s bands, which pull its lower mark down to −10.7 eV, and can pull its centre too, which comes out at −4.16 eV, so neither is given as a value.", "At the conduction-band bottom the band is so light that few k-points lie near it, so the shares within 0.3 eV of it may be off by 10 points.", "The remaining notes are on the crystal's structure and ground state.", "In r²SCAN+rVV10, a gap as narrow as this crystal's is often half the real one, or less."]}, "run_times": {"this_property": ["Our DFT code, r²SCAN+rVV10 single point with density of states (8 atoms, 5×5×5 k-mesh, 9×9×9 k-mesh for the density of states): 9 s on 16 vCPUs (AMD EPYC)."]}}